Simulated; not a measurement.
{"material": "R-3m Bi₄Se₃(0001) on P4₁32 Nb₃Al₂C(100)", "family": "joints between two conductors", "design": {"substrate": "Nb3Al2C", "film": "Bi4Se3", "fit": 1}, "method": "One abrupt interface between two stoichiometric slabs in vacuum, at 0 K, with the film strained to the substrate. Indices are on the axes of each space group's standard setting. Each crystal was relaxed beforehand in r²SCAN+rVV10 in VASP. The learned potential PET-MAD ranked its faces and endings, and with D3 chose the arrangement, and but for magnetic metals and some other magnets set the film's thinning and inner displacements and each slab's far face, which DFT holds as they are. r²SCAN+rVV10 in our DFT code (PAW, 480 eV, dipole correction) relaxed up to 6 Å on each side of the interface, and the same atoms of each slab alone, for up to three pairs of endings. The values are those of the pair with the highest work of separation less the cost of its two cuts, which is the potential's less what the bare slabs gain in DFT.", "check_against_measurements": {"summary": "The works were compared with published values for 30 pairs. The 6 pairs of solid elements, whose values rest on estimated surface energies, were 0.27 J/m² off (root mean square), but the 24 of a metal on a carbide, nitride or boride, mostly measured as liquid drops and then raised by 28% (the median by which the solid metals' calculated surface energies exceed their liquids' measured surface tensions), were 1.3 J/m² too high on average, and their differences hardly beat predicting none (1.15 against 1.26 J/m²). The work functions of 41 faces, nearly all of elements, were 0.31 eV off, and 0.11 eV too low on average. Works between other compounds, and the distance, are unchecked. About a fifth of the library was added after this comparison: most of its magnets, ordered alloys and semimetals, every crystal of over 24 atoms, and those with Pr, Nd or a noble gas.", "properties": {"work of separation": {"bar": "missed, with an error in a change of 1.18 J/m², against a bar of 0.45 and 1.44 for predicting no change", "least_change_taken_as_resolved": "1.45 J/m²"}, "contact potential": {"bar": "missed, with an error in a change of 0.41 eV, against a bar of 0.30 and 0.82 for predicting no change", "least_change_taken_as_resolved": "0.45 eV"}}}, "warnings": ["Nothing tests how far the two crystals would react in time, or whether this interface could be grown. Other faces, endings or oxygen contents can give very different values."], "caution": "Some of these results are doubtful; see the notes after them.", "substrate": {"formula": "Nb3Al2C", "space_group": "P4_132", "lattice_lengths_A": [7.081, 7.081, 7.081], "face": "(100)", "cells_in_the_ending": 1, "outer_planes_before_relaxing": "NbAl, NbC at 0.6 Å, NbAl at 1.0 Å, NbAl at 1.9 Å", "on_the_relaxed_bare_face": "each element's outermost atom lies at a depth of 0.0 Å for Nb, 0.1 Å for Al and 0.5 Å for C", "bare_work_function_eV": 3.98}, "film": {"formula": "Bi4Se3", "space_group": "R-3m", "lattice_lengths_A": [4.275, 4.275, 40.73], "face": "(0001)", "cells_in_the_ending": 1, "outer_planes_before_relaxing": "Se, Bi at 1.5 Å", "on_the_relaxed_bare_face": "each element's outermost atom lies at a depth of 0.0 Å for Se and 1.5 Å for Bi", "note": "The lattice lengths are the unstrained crystal's, and the bare levels the strained film's.", "bare_work_function_eV": 4.71}, "fit": "10 cells of Bi₄Se₃(0001) on 3 of Nb₃Al₂C(100), with [10-10] along [010], in 150.4 Å² and 196 atoms; the film is strained by −0.6% and −4.4% in the plane and +4.5% along its normal", "values": {"work_of_separation_J_per_m2": 1.77, "shortest_distance_across_A": 2.4, "contact_potential_eV": 0.73}, "standard_errors": {"work_of_separation_J_per_m2": 0.02, "contact_potential_eV": 0.11, "shortest_distance_across_A": 0.01}, "definitions": {"work_of_separation_J_per_m2": "The energy to part the interface into two relaxed slabs, with the film still strained.", "shortest_distance_across_A": "The shortest distance between an atom of the substrate and one of the film.", "contact_potential_eV": "The film's work function less the substrate's, on the bare faces that join.", "standard_errors": "Rough allowances for tied endings, a field in a slab, charge in r²SCAN's bands or a semimetal's gap on the k-mesh. They aren't statistical, and leave out the method's own error."}, "search": ["the learned potential PET-MAD, with D3's dispersion, relaxed 96 placings of 6 pairs of endings, and has a work of separation of 1.81 J/m² for this one", "Nb₃Al₂C ends, before relaxing and in one cell of its face, in NbAl, NbC at 0.6 Å, NbAl at 1.0 Å, NbAl at 1.9 Å", "Bi₄Se₃ ends, before relaxing and in one cell of its face, in Se, Bi at 1.5 Å"], "other_endings": ["in the same DFT with Nb₃Al₂C ending in NbAl, NbAl at 0.9 Å, NbC at 1.4 Å, NbAl at 1.9 Å, which ranks 0.05 J/m² behind: contact potential +0.56 eV and work of separation 1.73 J/m², with a bare work function of 4.15 eV for Nb₃Al₂C and Se–Al nearest across (its joined cell's furthest atom, of Bi, moved 3.03 Å; less sure, for a rearranged joined cell, the start of a reaction or of mixing and a slab that may have changed form)", "in the same DFT with Nb₃Al₂C ending in NbC, NbAl at 0.5 Å, NbAl at 1.3 Å, NbC at 1.8 Å and Bi₄Se₃ ending in Bi, Bi at 1.7 Å, which ranks 0.23 J/m² behind: contact potential +0.26 eV and work of separation 1.54 J/m², with a bare work function of 3.96 eV for Nb₃Al₂C, a bare work function of 4.21 eV for Bi₄Se₃ and Bi–C nearest across (its joined cell's furthest atom, of Bi, moved 2.15 Å; less sure, for a rearranged joined cell and a rearranged bare slab)", "another pair of endings ties with the first, in this ranking or in the potential's alone, so its values could have come first"], "bonding": "shortest distance across 2.40 Å (Se–Al, the film's atom first); contacts within 1.17 times their covalent radii and 0.7 Å of both atoms' shortest: Se–Al 4.7 per nm² at 2.40–2.70 Å, Bi–C 0.7 per nm² at 2.43 Å, Se–Nb 14.6 per nm² at 2.55–3.12 Å, Bi–Nb 1.3 per nm² at 2.92–2.98 Å, Bi–Al 1.3 per nm² at 2.93–3.09 Å", "structure": {"cell_A": [[7.081, 0.0, 0.0], [0.0, 21.244, 0.0], [0.0, 0.0, 38.4]], "symbols": "Nb Al Nb C Al Nb Nb Al Nb C Al Nb Nb Al Nb C Al Nb Nb Al Nb C Al Nb Nb Al Nb C Al Nb Nb Al Nb C Al Nb Nb Al Nb C Al Nb Nb Al Nb C Al Nb Nb Al Nb C Al Nb Nb Al Nb C Al Nb Nb Al Nb C Al Nb Nb Al Nb C Al Nb Nb Al Nb C Al Nb Nb Al Nb C Al Nb Nb Al Nb C Al Nb Nb Al Nb C Al Nb Nb Al Nb C Al Nb Nb Al Nb C Al Nb Nb Al Nb C Al Nb Nb Al Nb C Al Nb Nb Al Nb C Al Nb Bi Bi Se Bi Se Bi Se Bi Bi Se Bi Se Bi Se Bi Bi Se Bi Se Bi Se Bi Bi Se Bi Se Bi Se Bi Bi Se Bi Se Bi Se Bi Bi Se Bi Se Bi Se Bi Bi Se Bi Se Bi Se Bi Bi Se Bi Se Bi Se Bi Bi Se Bi Se Bi Se Bi Bi Se Bi Se Bi Se", "substrate_atoms": 126, "positions_from_the_learned_potential_A": [[3.41, 2.7, 6.62], [5.87, 1.23, 6.71], [1.45, 0.4, 7.3], [4.4, 4.33, 7.11], [0.62, 3.1, 7.37], [6.03, 5.55, 7.62], [2.67, 5.02, 8.26], [4.02, 0.5, 8.42], [5.0, 3.2, 8.9], [0.83, 6.15, 8.75], [2.27, 2.28, 9.23], [6.77, 0.87, 9.42], [0.31, 4.46, 10.01], [4.8, 5.82, 10.2], [2.07, 6.78, 10.58], [6.23, 2.65, 10.61], [3.03, 4.06, 10.98], [4.43, 1.46, 11.2], [0.89, 2.09, 11.8], [6.58, 6.58, 11.98], [5.63, 3.86, 12.37], [2.66, 0.89, 12.37], [1.27, 4.81, 12.75], [3.85, 6.2, 12.94], [3.22, 2.67, 13.56], [5.83, 1.28, 13.73], [1.47, 0.32, 14.13], [4.41, 4.48, 14.13], [0.5, 3.06, 14.55], [6.24, 5.63, 14.76], [2.63, 5.02, 15.37], [4.06, 0.51, 15.46], [4.96, 3.24, 15.85], [0.82, 6.17, 16.1], [2.27, 2.25, 16.33], [6.79, 0.91, 16.42], [0.21, 4.21, 17.28], [4.88, 5.86, 17.25], [2.18, 6.81, 17.6], [6.04, 2.6, 17.62], [3.02, 4.08, 18.04], [4.51, 1.4, 18.13], [3.41, 9.78, 6.62], [5.87, 8.31, 6.71], [1.45, 7.48, 7.3], [4.4, 11.42, 7.11], [0.62, 10.18, 7.37], [6.03, 12.63, 7.62], [2.67, 12.1, 8.26], [4.02, 7.58, 8.42], [5.0, 10.28, 8.9], [0.83, 13.23, 8.75], [2.27, 9.37, 9.23], [6.77, 7.95, 9.42], [0.31, 11.54, 10.01], [4.8, 12.91, 10.2], [2.07, 13.86, 10.58], [6.23, 9.73, 10.61], [3.03, 11.14, 10.98], [4.43, 8.54, 11.2], [0.89, 9.17, 11.8], [6.58, 13.66, 11.98], [5.63, 10.94, 12.37], [2.66, 7.97, 12.37], [1.27, 11.89, 12.75], [3.86, 13.28, 12.91], [3.21, 9.72, 13.57], [5.82, 8.34, 13.77], [1.46, 7.39, 14.2], [4.41, 11.51, 14.1], [0.5, 10.12, 14.55], [6.2, 12.71, 14.69], [2.64, 12.07, 15.3], [4.05, 7.6, 15.55], [4.96, 10.32, 15.86], [0.87, 13.25, 15.88], [2.26, 9.33, 16.36], [6.76, 8.05, 16.52], [0.27, 11.45, 17.09], [4.8, 12.91, 17.17], [2.15, 13.85, 17.54], [5.97, 9.94, 17.74], [2.89, 11.2, 18.01], [4.54, 8.57, 18.28], [3.41, 16.87, 6.62], [5.87, 15.39, 6.71], [1.45, 14.56, 7.3], [4.4, 18.5, 7.11], [0.62, 17.26, 7.37], [6.03, 19.71, 7.62], [2.67, 19.18, 8.26], [4.02, 14.66, 8.42], [5.0, 17.36, 8.9], [0.83, 20.31, 8.75], [2.27, 16.45, 9.23], [6.77, 15.03, 9.42], [0.31, 18.62, 10.01], [4.8, 19.99, 10.2], [2.07, 20.94, 10.58], [6.23, 16.81, 10.61], [3.03, 18.22, 10.98], [4.43, 15.62, 11.2], [0.89, 16.25, 11.8], [6.58, 20.75, 11.98], [5.63, 18.02, 12.37], [2.66, 15.05, 12.37], [1.27, 18.98, 12.75], [3.86, 20.36, 12.91], [3.23, 16.82, 13.55], [5.83, 15.44, 13.74], [1.46, 14.47, 14.13], [4.43, 18.61, 14.11], [0.52, 17.2, 14.54], [6.24, 19.78, 14.67], [2.66, 19.12, 15.33], [4.07, 14.68, 15.47], [5.0, 17.4, 15.85], [0.86, 20.29, 15.88], [2.28, 16.38, 16.3], [6.81, 15.1, 16.45], [0.31, 18.43, 17.18], [4.92, 19.97, 17.12], [2.15, 20.96, 17.38], [6.12, 16.84, 17.67], [3.12, 18.13, 18.0], [4.54, 15.62, 18.12], [6.45, 0.23, 31.78], [1.76, 17.22, 29.98], [0.67, 19.34, 27.22], [6.61, 0.22, 25.67], [5.46, 19.37, 23.87], [2.17, 18.97, 21.7], [7.0, 20.74, 18.72], [6.45, 4.48, 31.78], [1.76, 0.23, 29.98], [0.67, 2.34, 27.22], [6.61, 4.47, 25.67], [5.46, 2.44, 23.72], [0.76, 0.45, 21.34], [0.12, 4.19, 20.07], [2.91, 2.35, 31.78], [5.3, 19.35, 29.98], [4.21, 0.22, 27.22], [3.07, 2.34, 25.67], [1.93, 0.29, 23.95], [4.91, 0.16, 22.12], [3.35, 2.69, 20.08], [6.45, 8.73, 31.78], [1.76, 4.48, 29.98], [0.67, 6.59, 27.22], [6.61, 8.71, 25.67], [5.54, 6.57, 23.81], [1.05, 6.29, 21.78], [0.09, 7.64, 19.14], [2.91, 6.6, 31.78], [5.3, 2.35, 29.98], [4.21, 4.47, 27.22], [3.07, 6.59, 25.67], [1.99, 4.54, 23.71], [4.9, 4.4, 21.58], [3.41, 6.62, 20.05], [6.45, 12.98, 31.78], [1.76, 8.73, 29.98], [0.67, 10.84, 27.22], [6.61, 12.96, 25.67], [5.5, 10.79, 23.78], [0.13, 10.32, 19.77], [6.74, 13.62, 18.73], [2.91, 10.85, 31.78], [5.3, 6.6, 29.98], [4.21, 8.72, 27.22], [3.07, 10.84, 25.67], [2.0, 8.66, 23.64], [4.39, 8.69, 22.26], [3.58, 10.49, 20.19], [6.45, 17.22, 31.78], [1.76, 12.97, 29.98], [0.67, 15.09, 27.22], [6.61, 17.21, 25.67], [5.39, 15.03, 23.88], [6.96, 14.57, 21.61], [1.15, 17.48, 19.61], [2.91, 15.1, 31.78], [5.3, 10.85, 29.98], [4.21, 12.96, 27.22], [3.07, 15.09, 25.67], [1.87, 12.97, 23.94], [4.33, 12.98, 21.88], [2.94, 14.53, 19.98], [2.91, 19.35, 31.78], [5.3, 15.1, 29.98], [4.21, 17.21, 27.22], [3.07, 19.34, 25.67], [1.82, 17.19, 23.86], [5.51, 17.05, 20.44], [3.73, 20.22, 19.41]], "relaxed_positions_A": [[3.41, 2.7, 6.62], [5.87, 1.23, 6.71], [1.45, 0.4, 7.3], [4.4, 4.33, 7.11], [0.62, 3.1, 7.37], [6.03, 5.55, 7.62], [2.67, 5.02, 8.26], [4.02, 0.5, 8.42], [5.0, 3.2, 8.9], [0.83, 6.15, 8.75], [2.27, 2.28, 9.23], [6.77, 0.87, 9.42], [0.31, 4.46, 10.01], [4.8, 5.82, 10.2], [2.07, 6.78, 10.58], [6.23, 2.65, 10.61], [3.03, 4.06, 10.98], [4.43, 1.46, 11.2], [0.89, 2.09, 11.8], [6.58, 6.58, 11.98], [5.63, 3.86, 12.37], [2.66, 0.89, 12.37], [1.27, 4.81, 12.75], [3.86, 6.21, 12.93], [3.23, 2.66, 13.57], [5.84, 1.28, 13.74], [1.48, 0.33, 14.16], [4.41, 4.48, 14.13], [0.52, 3.07, 14.56], [6.23, 5.63, 14.76], [2.67, 5.0, 15.4], [4.07, 0.51, 15.49], [4.96, 3.22, 15.82], [0.87, 6.14, 16.0], [2.29, 2.25, 16.34], [6.84, 0.98, 16.44], [0.23, 4.24, 17.28], [4.83, 5.84, 17.2], [2.1, 6.82, 17.64], [5.98, 2.69, 17.63], [2.95, 4.09, 18.07], [4.56, 1.39, 18.18], [3.41, 9.78, 6.62], [5.87, 8.31, 6.71], [1.45, 7.48, 7.3], [4.4, 11.42, 7.11], [0.62, 10.18, 7.37], [6.03, 12.63, 7.62], [2.67, 12.1, 8.26], [4.02, 7.58, 8.42], [5.0, 10.28, 8.9], [0.83, 13.23, 8.75], [2.27, 9.37, 9.23], [6.77, 7.95, 9.42], [0.31, 11.54, 10.01], [4.8, 12.91, 10.2], [2.07, 13.86, 10.58], [6.23, 9.73, 10.61], [3.03, 11.14, 10.98], [4.43, 8.54, 11.2], [0.89, 9.17, 11.8], [6.58, 13.66, 11.98], [5.63, 10.94, 12.37], [2.66, 7.97, 12.37], [1.27, 11.89, 12.75], [3.86, 13.28, 12.92], [3.24, 9.74, 13.58], [5.84, 8.36, 13.76], [1.48, 7.4, 14.18], [4.43, 11.53, 14.13], [0.54, 10.12, 14.55], [6.21, 12.72, 14.71], [2.68, 12.09, 15.34], [4.07, 7.61, 15.53], [5.0, 10.32, 15.89], [0.91, 13.28, 15.91], [2.32, 9.36, 16.35], [6.81, 8.03, 16.5], [0.29, 11.51, 17.11], [4.84, 12.97, 17.23], [2.14, 13.85, 17.64], [6.08, 9.84, 17.71], [2.98, 11.24, 18.06], [4.52, 8.58, 18.27], [3.41, 16.87, 6.62], [5.87, 15.39, 6.71], [1.45, 14.56, 7.3], [4.4, 18.5, 7.11], [0.62, 17.26, 7.37], [6.03, 19.71, 7.62], [2.67, 19.18, 8.26], [4.02, 14.66, 8.42], [5.0, 17.36, 8.9], [0.83, 20.31, 8.75], [2.27, 16.45, 9.23], [6.77, 15.03, 9.42], [0.31, 18.62, 10.01], [4.8, 19.99, 10.2], [2.07, 20.94, 10.58], [6.23, 16.81, 10.61], [3.03, 18.22, 10.98], [4.43, 15.62, 11.2], [0.89, 16.25, 11.8], [6.58, 20.75, 11.98], [5.63, 18.02, 12.37], [2.66, 15.05, 12.37], [1.27, 18.98, 12.75], [3.87, 20.37, 12.91], [3.22, 16.83, 13.57], [5.83, 15.44, 13.75], [1.47, 14.48, 14.13], [4.41, 18.64, 14.12], [0.52, 17.2, 14.55], [6.25, 19.77, 14.7], [2.64, 19.13, 15.36], [4.07, 14.69, 15.5], [4.99, 17.41, 15.82], [0.84, 20.3, 15.94], [2.28, 16.4, 16.32], [6.81, 15.08, 16.48], [0.29, 18.41, 17.21], [4.92, 19.94, 17.17], [2.13, 20.95, 17.44], [6.05, 16.84, 17.6], [3.06, 18.14, 18.05], [4.47, 15.65, 18.2], [6.09, 0.29, 31.94], [1.41, 17.28, 30.13], [0.32, 19.39, 27.38], [6.26, 0.27, 25.82], [5.11, 19.46, 23.94], [2.09, 18.81, 21.75], [6.92, 20.81, 18.75], [6.09, 4.54, 31.94], [1.41, 0.29, 30.13], [0.32, 2.4, 27.38], [6.26, 4.52, 25.82], [5.18, 2.47, 23.82], [0.76, 0.39, 21.52], [0.15, 3.6, 20.16], [2.55, 2.41, 31.94], [4.95, 19.41, 30.13], [3.86, 0.27, 27.38], [2.71, 2.4, 25.82], [1.62, 0.31, 24.14], [4.83, 0.27, 22.19], [3.33, 2.69, 19.99], [6.09, 8.78, 31.94], [1.41, 4.53, 30.13], [0.32, 6.65, 27.38], [6.26, 8.77, 25.82], [5.1, 6.69, 24.04], [0.74, 5.83, 21.78], [-0.39, 6.52, 18.77], [2.55, 6.66, 31.94], [4.95, 2.41, 30.13], [3.86, 4.52, 27.38], [2.71, 6.65, 25.82], [1.63, 4.51, 23.98], [5.0, 4.55, 21.59], [3.39, 6.76, 20.05], [6.09, 13.03, 31.94], [1.41, 8.78, 30.13], [0.32, 10.9, 27.38], [6.26, 13.02, 25.82], [5.15, 10.82, 23.9], [0.94, 9.41, 19.12], [6.77, 13.62, 18.78], [2.55, 10.91, 31.94], [4.95, 6.66, 30.13], [3.86, 8.77, 27.38], [2.71, 10.9, 25.82], [1.55, 8.71, 23.79], [3.89, 8.69, 22.46], [4.05, 10.56, 20.13], [6.09, 17.28, 31.94], [1.41, 13.03, 30.13], [0.32, 15.15, 27.38], [6.26, 17.27, 25.82], [5.05, 15.07, 23.94], [6.88, 14.56, 21.84], [0.82, 17.5, 19.73], [2.55, 15.16, 31.94], [4.95, 10.91, 30.13], [3.86, 13.02, 27.38], [2.71, 15.14, 25.82], [1.55, 13.03, 24.09], [4.24, 12.99, 22.01], [2.82, 14.57, 20.07], [2.55, 19.41, 31.94], [4.95, 15.16, 30.13], [3.86, 17.27, 27.38], [2.71, 19.39, 25.82], [1.48, 17.24, 24.0], [5.29, 16.93, 20.69], [3.7, 20.18, 19.47]], "largest_force_eV_per_A": 0.053}, "notes_on_the_results": {"warnings": ["Bi₄Se₃ has few states at its Fermi level, which its faces, strain or doping can therefore move, and it's calculated without spin–orbit coupling. On this k-mesh its slab shows a gap of 0.14 eV, within which that level is unsure, and the standard errors allow half of it.", "The joined cell has rearranged, moving an atom of Bi in Bi₄Se₃ by 3.3 Å, and another search could end elsewhere.", "The crystals have begun to react or mix, and the values include that. These atoms have lost at least half of their shortest bonds to their own crystal, and are bonded to the other: 1 Se of Bi₄Se₃ (from Bi to Nb), 1 Bi of Bi₄Se₃ (from Se to C), 1 Se of Bi₄Se₃ (from Bi to Al) and 1 Bi of Bi₄Se₃ (from Se to Nb).", "In the joined cell, through much of the slab of Bi₄Se₃, some distances between neighbours have changed by about 0.7 Å beyond any strain, so it may no longer have the structure that is named."]}, "run_times": ["structure search with the learned potential PET-MAD and D3 (196 atoms): 1,040 s on 16 vCPUs (AMD EPYC).", "r²SCAN+rVV10 relaxation of a slab in our DFT code, 8 runs (70 to 196 atoms): 70 to 2,526 s each on 16 vCPUs (Intel Xeon).", "r²SCAN+rVV10 single point of a slab in our DFT code, 3 runs (196 atoms): 461 to 570 s each on 60 vCPUs (Intel Xeon).", "r²SCAN+rVV10 single point of a slab in our DFT code, 5 runs (70 to 126 atoms): 97 to 400 s each on 16 vCPUs (AMD EPYC, Intel Xeon)."]}